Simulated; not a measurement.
{"formula": "Ba3SrSn12", "space_group": "Pmm2", "property": "orbital make-up of the electronic states", "method": {"name": "r²SCAN, with Löwdin's projections of the states", "program": "our DFT code", "known_error": "In our tests on 61 crystals, our DFT code and VASP agreed within 0.05 eV on a centre and 1 point on a share nine times in ten, but another choice of orbitals often changes a share by 10 to 60% of itself, and typically moves a centre by 0.1 eV, or by 0.3 for an early metal's d and 0.7 for a metal's p."}, "notes": ["Our DFT code projects the states on free atoms' orbitals, made orthogonal by Löwdin's method, and our own script averages over energy, so counts and shares are approximate.", "A shell's centre is the mean energy of the middle 80% of its filled states, over all its element's atoms, and its marks are the means around their 10% and 90% points. Its count includes its share of the bonds, so a formally empty shell has one too.", "Energies are from the Fermi level, and states are counted down to −17 eV. A shell may have gaps between its marks, so its centre is a mean and needn't be a level. Weight in a distant band can pull a mark far out, and the centre too.", "Densities of states are of both spins, and are converged to about 5%, except beside narrow peaks and in dips. Those at the Fermi level are averaged over about 0.1 eV, so beside a steep edge they take in its tail.", "The rest of the states lies in shells that aren't named, such as most elements' outer s, or in no orbital, as between the atoms. Most metals' empty p shells aren't projected on, so their neighbours' counts and shares take in part of that weight.", "The empty d shells of Ba and Sr are projected on for the shares, and not for the counts.", "The d shells of Ba and Sr are wide enough to take in part of the neighbours' states, so their weight at the Fermi level can be too high.", "These states are calculated without spin–orbit coupling, which would split Ba 5p and Sn 5p.", "The remaining notes are on the crystal's structure and ground state.", "r²SCAN puts grey tin, the reference for Sn, about 0.1 eV per atom too far below white tin, the metal (against the real difference in Mehl et al., arXiv:2010.07168). So a metal's formation energy can be about 0.1 eV too high for each Sn atom, as our fit to measured intermetallics also finds, with a wide scatter. That changes its energy above the hull only where elemental Sn is a competing phase."], "structure": {"cell": {"a": 5.603, "b": 7.268, "c": 12.588}, "sites": [["Ba", "1a", 0, 0, 0], ["Ba", "1b", 0, 0.5, 0.5003], ["Ba", "1c", 0.5, 0, 0.6663], ["Sr", "1d", 0.5, 0.5, 0.1669], ["Sn", "1a", 0, 0, 0.4673], ["Sn", "1b", 0, 0.5, 0.9769], ["Sn", "1c", 0.5, 0, 0.1912], ["Sn", "1d", 0.5, 0.5, 0.6987], ["Sn", "2g", 0, 0.2112, 0.2604], ["Sn", "2g", 0, 0.2936, 0.7676], ["Sn", "2h", 0.5, 0.2094, 0.3986], ["Sn", "2h", 0.5, 0.2924, 0.9067]], "relaxed_in": "r²SCAN", "starting_structure": "a calculated one from the Materials Project"}, "values": {"filled_shells": {"Ba 5p": {"electrons_per_atom": 6.0, "centre_eV": -14.11, "lower_mark_eV": -14.2, "upper_mark_eV": -13.8}, "Sn 5s": {"electrons_per_atom": 1.7, "centre_eV": -6.83, "lower_mark_eV": -10.0, "upper_mark_eV": -2.8}, "Sn 5p": {"electrons_per_atom": 2.8, "centre_eV": -2.7, "lower_mark_eV": -7.8, "upper_mark_eV": -0.6}}, "states_at_the_fermi_level_per_eV_per_atom": 0.38, "mean_states_per_eV_per_atom_in_ranges_from_the_fermi_level": {"−1.5 to 0 eV": 0.44, "−0.3 to 0 eV": 0.46, "0 to 0.3 eV": 0.41, "0 to 1.5 eV": 0.46}, "shares_at_the_fermi_level_percent": {"Sn 5p": 67, "Ba 5d": 14, "Sn 5s": 11, "Sr 4d": 4, "the rest": 4}, "states_at_the_fermi_level_per_eV_per_atom_of_its_element": {"Ba 5d": 0.29, "Sr 4d": 0.26, "Sn 5s": 0.054, "Sn 5p": 0.34}}, "ground_state": {"method": "r²SCAN", "program": "our DFT code", "energy_above_hull_meV_per_atom": 42, "magnetic_order": "none"}, "notes_on_the_results": {"notes": ["Within 1.5 eV of the Fermi level the density of states, per eV and atom and averaged over about 0.1 eV, is highest (0.61) at the upper end of that range. Within 1.5 eV of the Fermi level it is lowest (0.25) at −0.55 eV."]}, "run_times": {"this_property": ["Our DFT code, r²SCAN single point with density of states, 2 runs (16 atoms, 105 k-points, 648-point k-mesh for the density of states): 1.7 to 2.1 min each on 16 vCPUs (AMD EPYC).", "Of these, the runs added for the analysis of the shells (methods run: r²SCAN) used 27 vCPU-minutes.", "Of these, the runs added for the analysis of the Fermi level (methods run: r²SCAN) used 33 vCPU-minutes.", "A calculation may also rest on runs that weren't added for it."]}}